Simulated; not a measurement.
{"formula": "Ta3Co", "space_group": "Pm-3n", "property": "plasma frequency and Fermi velocity", "method": {"name": "r²SCAN", "program": "The DFT code and BoltzTraP2 26.3.1", "known_error": "In our tests on 28 metals, its plasma frequencies missed the measured ones by 13% in the median and were mostly too high, most of all in the magnets Fe and FeSn, at 1.7 and 2.6 times the measured."}, "notes": ["BoltzTraP2 interpolated the bands from 350 irreducible k-points. The sums over the Fermi surface are at 300 K, without spin–orbit coupling, averaged over magnetic domains. The plasma frequency is Drude's, unscreened. All electrons are taken to have one mean free path λ, which isn't calculated. Correlations that make electrons heavier are left out.", "These are the figures of the magnetic order that is given, and can change much with that order.", "The remaining notes are on the crystal's structure and ground state.", "r²SCAN puts the magnetic metals Cr, Fe and Co too low in energy beside many of their compounds, so one that has been made can seem unstable, most of all where that element is among its competing phases.", "r²SCAN can give a metal moments that are too large, or that the real one lacks, and can choose the wrong order."], "caution": "The crystal's structure or ground state is in some doubt; see the notes after the results.", "structure": {"cell": {"a": 5.057}, "sites": [["Ta", "6c", 0.25, 0, 0.5], ["Co", "2a", 0, 0, 0]], "relaxed_in": "r²SCAN", "starting_structure": "a calculated one from the Alexandria database"}, "values": {"plasma_frequency_eV": 3.06, "rms_fermi_velocity_1e5_m_per_s": 3.41, "resistivity_times_mean_free_path_1e-16_ohm_m2": 19.1}, "ground_state": {"method": "r²SCAN", "program": "dft", "energy_above_hull_meV_per_atom": 95, "magnetic_order": "antiferromagnetic"}, "notes_on_the_results": {"notes": ["On their own k-mesh, these sums have 0.50 states per eV and atom at the Fermi level.", "The remaining notes are on the crystal's structure and ground state.", "Learned potentials relaxed some other structures of this formula and put them higher, and DFT didn't calculate them, so one may still be lower.", "In its magnetic order, a distortion strains the crystal by up to 0.3%, which is averaged out in the structure that is given."]}, "run_times": {"this_property": ["r²SCAN single point with band energies, 5 runs (16 atoms, 432 k-points, spin-polarised): from 30 s (bands at 60 k-points) to 67 s (bands at 350 k-points) on 16 vCPUs (AMD EPYC), summing to 4.2 min.", "BoltzTraP2, band interpolation and Boltzmann transport, 3 runs (16 atoms, 20 bands): from 4 s (60 irreducible k-points) to 5 s (350 irreducible k-points) on 4 vCPUs (Intel Xeon), summing to 14 s.", "Together these used 68 vCPU-minutes."]}}